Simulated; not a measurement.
{"formula": "YCu2", "space_group": "Imma", "property": "dilute substitutional solute", "of": {"solute": "Sn"}, "method": {"name": "r²SCAN supercell, relaxed in a fixed cell and corrected for its strain", "program": "dft", "known_error": "In pure non-magnetic metals, plain r²SCAN missed 22 measured heats of solution by 0.13 eV on average and up to 0.5, 32 changes of volume by 0.6 Å³ and up to 3.8, with transition metals' the worst, and 18 bindings with a vacancy by 0.07 eV and up to 0.2, and all three heats at saturation were 0.3 to 0.7 eV too high; no compound was checked."}, "notes": ["One atom of Sn took the place of one of Cu or Y in a supercell of 48 atoms that repeats every 10.0 Å, and the atoms were relaxed in the fixed cell. Each of two unlike sites was calculated."], "caution": "The crystal's structure or ground state is in some doubt; see the notes after the results.", "values": {"replaces": "Cu", "heat_of_solution_from_its_element_eV": -0.86, "chemical_potential_of_the_replaced_atom_for_that_heat_from_its_element_eV": -0.25, "heat_of_solution_at_saturation_eV": 0.8, "change_of_volume_Å3_per_solute_atom": 12.0}, "structure": {"cell": {"a": 4.257, "b": 6.857, "c": 7.256}, "sites": [["Y", "4e", 0, 0.25, 0.0429], ["Cu", "8h", 0, 0.0522, 0.665]], "relaxed_in": "r²SCAN", "starting_structure": "a measured one from the Crystallography Open Database"}, "ground_state": {"method": "r²SCAN", "program": "dft", "energy_above_hull_meV_per_atom": 0, "magnetic_order": "none"}, "notes_on_the_results": {"notes": ["Its heat of solution on Cu is −0.86 eV, counted from grey Sn (space group Fd-3m), so dissolving it gives off heat. That is for the growth of the host that favours the solute most, with a chemical potential, counted from the element at 0 K, of −0.25 eV for Cu, in equilibrium with solid YCu from the Materials Project. The heat would be 0.16 eV on Y, in the growth that favours each. So those differences needn't be site preferences. The Sn prefers the site of Cu to that of Y by 1.25 eV where the host is grown poorest in Cu, and the site of Cu to that of Y by 0.92 eV where it is poorest in Y. At saturation the heat on Cu is 0.80 eV, with chemical potentials, counted from the elements at 0 K, of −1.55 eV for Sn and −0.14 eV for Cu, in equilibrium with solid YCu₅ from the Materials Project and solid Y₅Sn₃ from the Materials Project. The higher the heat at saturation, the less dissolves. r²SCAN puts grey tin about 0.1 eV too low beside the metal, which raises a heat that is counted from it.", "With the Sn on Cu, relaxing moves the nearest atoms: 4 Cu by 0.01 to 0.14 Å outwards; 2 Y by 0.14 Å outwards. The Sn ends 0.05 Å off the site, and as nearest neighbours has 4 Cu at 2.56 to 2.70 Å and 2 Y at 3.05 Å. By the cell's stress and the host's bulk modulus, each atom of Sn would swell the crystal by 12.0 Å³, or 68% of a mean atom's volume. For the fixed cell's strain, 0.03 eV has been taken off its energy there. For a large misfit, larger cells changed the heats by up to 0.2 eV in our three tests, and may change them by more. This state has no moments, and no run started with one on the solute.", "On Y the Sn would change the volume by −7.2 Å³, and has 12 Cu at 2.87 to 3.10 Å and 2 Y at 3.39 Å.", "No site between the atoms was calculated. Each cell was relaxed again after the Sn had been pushed 0.3 Å off its place, so that no symmetry could hold it. That gained no more than 0.02 eV. A lower form may still have been missed. Zero-point motion and the entropy of vibrations are left out.", "The remaining notes are on the crystal's structure and ground state.", "Learned potentials relaxed some other structures of this formula and put them higher, and DFT didn't calculate them, so one may still be lower."]}, "run_times": {"this_property": ["Choice of a supercell: 3 s on 16 vCPUs (AMD EPYC).", "r²SCAN single point (6 atoms, 1,728 k-points): 2.3 min on 4 vCPUs (Intel Xeon 6975P-C).", "r²SCAN single point, 6 runs: from 34 s (6 atoms, 1,728 k-points) to 2.9 min (48 atoms, 6×6×6 k-mesh) on 16 vCPUs (AMD EPYC), summing to 8.1 min.", "r²SCAN relaxation in a fixed cell, 6 runs (48 atoms, 16 k-points): from 30 s (4 steps) to 59 s (5 steps) on 16 vCPUs (AMD EPYC), summing to 4.2 min.", "Together these used 3.5 vCPU-hours.", "Its runs, timed or not, include those on the perfect crystal, but not any shared ones behind its elements' energies and its competing phases."]}}